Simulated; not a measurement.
{"formula": "K2Li3FeO4", "space_group": "P2_1/c", "property": "lattice thermal conductivity", "of": {"temperature_K": 600}, "method": {"name": "the phonons' Boltzmann equation with three-phonon, four-phonon and isotope scattering but none by spins, and wave-like tunnelling between branches, on forces from r²SCAN+U", "program": "The DFT code, phono3py 4.13 and FourPhonon 1.3, with our own scripts for the force constants", "known_error": "In our tests near 300 K, some in PBEsol, crystals that were too anharmonic for this method or had imaginary modes came out at 0.3 to 4 times the measured value."}, "notes": ["The crystal is taken as perfectly ordered, and any mixing of its elements on one kind of site, as in a solid solution, would usually lower the conductivity, and greatly if their masses differ widely.", "The forces are those of the antiferromagnetic state that was calculated, at 0 K. Heat that the spins carry is left out, and so is their scattering of phonons. That scattering would lower the lattice's part, above all where the spins are disordered. In our test at 300 K, MnF₂, MnO and MnTe, and NiO and Fe₂O₃ with a U, came out at 0.7 to 1.4 times their measured conductivities, but Cr₂O₃ at 3.4 times.", "An element's sites are numbered in the order in which the structure lists them.", "Wavevectors q are in the reciprocal axes of the conventional cell.", "The remaining notes are on the crystal's structure and ground state.", "In our tests on oxides, the gap in r²SCAN with a U missed measured ones by 0.5 eV on average, and was about as often too wide as too narrow.", "r²SCAN+U can choose the wrong magnetic order, or give one to a crystal that really has none."], "caution": "Some of these results are doubtful; see the notes after them.", "values": {"conductivity_W_per_m_K": null}, "structure": {"cell": {"a": 5.546, "b": 8.745, "c": 10.975, "beta": 111.3}, "sites": [["K", "4e", 0.2019, 0.007, 0.3605], ["K", "4e", 0.2182, 0.2257, 0.6081], ["Li", "4e", 0.1194, 0.7386, 0.7007], ["Li", "4e", 0.1256, 0.0079, 0.9286], ["Li", "4e", 0.404, 0.5349, 0.2967], ["Fe", "4e", 0.4001, 0.712, 0.563], ["O", "4e", 0.2426, 0.549, 0.6225], ["O", "4e", 0.2418, 0.1763, 0.8553], ["O", "4e", 0.265, 0.6895, 0.3791], ["O", "4e", 0.2803, 0.6063, 0.1154]], "relaxed_in": "r²SCAN+U (U = 2.5 eV on Fe)", "starting_structure": "a calculated one from the Materials Project"}, "ground_state": {"method": "r²SCAN+U", "program": "dft", "energy_above_hull_meV_per_atom": 0, "magnetic_order": "antiferromagnetic"}, "notes_on_the_results": {"notes": ["The conductivity isn't settled, since in displacements as large as thermal motion's at 600 K the cubic forces are 31.2% of the harmonic ones, and we trust force constants of the lattice at rest only up to 30%. The fitted force constants give no imaginary phonon.", "Its phonons' widths are on average 9.0% of their frequencies, where we trust this perturbation theory only up to 8%. The solution itself came to 1.31 W/(m K), as a mean over directions. That and the figures below may be far off, and count as no values. In our tests, crystals that were too anharmonic mostly came out at 0.4 to 0.9 times their measured conductivities, but CuI at 4 times. The force constants were fitted to the forces in 70 randomly displaced supercells, with Born charges found by perturbation theory with PBEsol+U, on the crystal as relaxed in that, with a U of 3.5 eV on Fe.", "By direction, the solution came to 1.37 W/(m K) along a, 1.23 along b and 1.30 along c, and its principal values are 1.23, 1.30 and 1.40. The lowest lies along b.", "The heat capacity is 3.13 MJ/(m³ K). In displacements as large as classical thermal motion's, the cubic forces are 31% of the harmonic ones. The strongest bonds set that figure, which says little of a loosely held atom. Over all the modes, most of which carry little heat, the phonons' widths are on average 9.0% of their frequencies. Four-phonon collisions make 19% of the scattering of those that carry the heat.", "Half of the heat is carried by phonons below 57 cm⁻¹, and nine tenths below 151, in a spectrum that reaches 693. Half is carried by free paths of over 8.2 nm, in modes that hold 0.36% of the heat capacity. Half is carried by phonons that are faster than 3.2 km/s, and half by those that live longer than 2.2 ps. These medians follow whichever modes still carry the heat, so more scattering can raise them.", "By frequency, in steps of 50 cm⁻¹ from zero, the shares of the heat are 47, 37, 7, 2, 1, 1 and 1%, with 4% above 350. By branch, counted from the lowest at each wavevector, the first 6 carry 28, 31, 14, 5, 3 and 1%, and the other 114 together 18%.", "These are the 8 modes with the largest shares of the heat on this mesh of 105 wavevectors, each with its number of equivalent wavevectors, its frequency, speed and lifetime, and their joint share: branch 2 at q = (0, 1/5, 0), ×2, 28 cm⁻¹, 3.5 km/s, 16 ps, 6.9%; branch 1 at q = (1/7, 0, 0), ×2, 32 cm⁻¹, 3.3 km/s, 10 ps, 5.1%; branch 2 at q = (1/7, 0, 0), ×2, 33 cm⁻¹, 3.5 km/s, 8.2 ps, 4.5%; branch 1 at q = (0, 0, 1/3), ×2, 37 cm⁻¹, 3.2 km/s, 7.5 ps, 4.2%; branch 2 at q = (0, 0, 1/3), ×2, 37 cm⁻¹, 3.3 km/s, 6.6 ps, 3.9%; branch 3 at q = (1/7, 0, 0), ×2, 58 cm⁻¹, 5.8 km/s, 2.2 ps, 3.3%; branch 3 at q = (1/7, 0, −1/3), ×2, 72 cm⁻¹, 5.4 km/s, 2.1 ps, 3.2%; branch 3 at q = (0, 1/5, 0), ×2, 44 cm⁻¹, 5.5 km/s, 2.7 ps, 2.9%. The modes nearest Γ also stand for the longer waves that the mesh misses, so their shares, and those of the lowest frequencies, depend on the mesh. The four-phonon rates are sampled at random, so the lifetime and share of a mode that is scattered mostly that way can be far off.", "It would be 13% higher without four-phonon scattering, the same with one isotope of each element, and the same by relaxation times. Tunnelling between modes gives 51% of it, or 0.66 W/(m K), which is left out of the shares of the heat above. Our own correction for the longest sound waves, which phono3py's mesh samples poorly, gives 12% of the conductivity. In grains of 100 nm, whose walls scatter every phonon, it is 1.22 W/(m K), or 93% as much. That includes 0.66 W/(m K) of tunnelling, which was calculated again with the walls' scattering added to the modes' widths. Of the heat in those grains, tunnelling aside, half is carried below 59 cm⁻¹ and nine tenths below 169, and the lowest three branches carry 69%. With tunnelling, the conductivity within such a grain is 1.28 W/(m K) along a, 1.14 along b and 1.24 along c. Tunnelling isn't calculated again for the mean values without four-phonon scattering and with one isotope of each element, but is held at 0.66 W/(m K).", "By the fitted force constants, the lowest optical mode at Γ is 79 cm⁻¹, moving the atoms mostly along a, with 67% of its kinetic energy on K (47% on K1 and 20% on K2), 16% on Fe and 14% on O; and the lowest mode of the waves that double the cell, at q = (0, 0, 1/2), is 53 cm⁻¹, moving the atoms mostly along a, with 44% of its kinetic energy on K (24% on K1 and 20% on K2), 25% on O and 23% on Fe. A mode can be low because its atoms are heavy, so these shares needn't show which atom is held most loosely.", "At 600 K its phonons are strongly damped. Heat then also shifts their frequencies, which is left out, and can change the value by a third or more.", "A separate calculation of its harmonic spectrum, by frozen waves, found no imaginary mode at its own wavevectors."]}, "run_times": {"this_property": ["Drawing of randomly displaced supercells: 4 s on 4 vCPUs (AMD EPYC).", "r²SCAN+U single point, 74 runs (spin-polarised): from 19 s (120 atoms, 2 k-points) to 2.5 min (200 atoms, 4 k-points) on 16 vCPUs, summing to 81 min.", "PBEsol+U single point, 2 runs (40 atoms, spin-polarised): 13 s (24 k-points) and 47 s (84 k-points) on 16 vCPUs (AMD EPYC).", "PBEsol+U relaxation (40 atoms, 24 k-points, spin-polarised, 5 steps): 41 s on 16 vCPUs (Intel Xeon).", "PBEsol+U single point with band energies, 2 runs (40 atoms, 84 k-points, spin-polarised): 37 s (bands at 17 k-points) and 80 s (bands at 74 k-points) on 16 vCPUs (AMD EPYC).", "PBEsol+U DFPT permittivity and Born charges with their ground state (40 atoms, 45 k-points, further k-points of its own for the field's response, spin-polarised): 6.1 min on 16 vCPUs (Intel Xeon).", "phono3py and FourPhonon, phonon Boltzmann transport with three-phonon scattering and randomly sampled four-phonon processes, after a fit of force constants to given forces (40 atoms, 105 three-phonon q-points): 13 min on 16 vCPUs (AMD EPYC).", "Together these used 28 vCPU-hours."]}}